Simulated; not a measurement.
{"material": "amorphous SiO₂/largely crystalline HfO₂ with an oxide layer of 75% Sn and 25% Sc", "family": "dipole layers between amorphous silica and largely crystalline hafnia", "design": {"dopant": "Sc", "codopant": "Sn", "share": 75}, "added_cations_1e14_per_cm2": {"Sc": 1.81, "Sn": 5.44}, "method": "Learned potentials made this structure. NEP89 quenched the two films, and PET-MAD relaxed them, and then, with every mass set to 25 u, melted the middle of the stack at 5000 K, held it at 3200 K for 4.5 ps, cooled it to 1400 K in 9 ps and then to 100 K, and relaxed it. r²SCAN at 500 eV (PAW, Γ point, dipole correction) then relaxed it for up to 12 steps, towards 0.12 eV/Å. Atoms tagged 0 stayed where the potentials put them, and those tagged 2 moved as one body. The undoped stacks' and crystalline oxides' values were calculated beforehand in the DFT code, with the same PAW files. A threshold shift is the vacuum step of a blank, which is the same stack with a layer of HfO₂, less this stack's.", "check_against_measurements": "This method missed its check: for six elements, differences between mean shifts were 0.32 V off, where 0.25 was allowed and predicting no change gives 0.44. That supports a large change's direction, and not its size. The other quantities are unchecked. Measured with Sc alone, in other stacks: −0.05 V for a whole film of its oxide, with fixed charge taken out (Adachi et al., ECS Transactions 11(4), 157, 2007). No measured shift was compared for Sn.", "limits": "There is no silicon channel, gate metal or fixed charge, and the layer was put at the interface by hand. The potentials have no explicit long-range electrostatics. PET-MAD's energies favour large dipoles more than r²SCAN's do, so it probably exaggerates differences between layers. The slab's free faces can set its gap. The melt's height is fixed by an assumed volume for each oxide, which the added thickness mostly repeats.", "note": "This is one small glass. Its step scatters from glass to glass by 0.6 to 1.2 V, depending on the layer, so only the mean of many is a prediction. A state's shares are as the DFT code divides it among the atoms, and another division would give other shares.", "zero_of_the_shifts": "The blank only adds HfO₂ to HfO₂, which should shift nothing, yet its vacuum step lies 0.26 ± 0.05 V from that of the stack with no layer, for an unknown cause. So the zero of these shifts is unsure by about that much, and those from the blank were mostly more negative than the measured ones. This layer's mean shift is negative from the blank and positive from the stack with no layer, so the calculation doesn't show which way it moves a threshold.", "threshold_shift_of_all_cells_V": {"mean": -0.063, "standard_error": 0.071, "cells": 120, "mean_from_the_stack_with_no_layer": 0.221}, "r2SCAN": {"vacuum_step_hafnia_less_silica_eV": 0.153, "slab_gap_eV": 2.943, "highest_filled_state_shares": {"O": 0.97, "Si": 0.01, "Hf": 0.01, "Sn": 0.01, "Sc": 0.01}, "lowest_empty_state_shares": {"O": 0.61, "Si": 0.09, "Hf": 0.02, "Sn": 0.28, "Sc": 0.01}, "threshold_shift_V": -1.855, "largest_force_left_eV_per_angstrom": 0.084, "dopants": {"Sc": {"effective_coordination_number": 5.11, "oxygen_bond_angstrom": 2.114, "share_of_its_oxygens_on_Si": 0.3, "share_of_its_oxygens_on_Hf": 0.7}, "Sn": {"effective_coordination_number": 4.63, "oxygen_bond_angstrom": 2.007, "share_of_its_oxygens_on_Si": 0.57, "share_of_its_oxygens_on_Hf": 0.39}}, "Si_O_Si_bridges": 37, "oxygens_on_one_Si": 21, "O_O_bonds": 0}, "structure_from_the_learned_potentials": {"cell_angstrom": [10.5, 10.5, 29.0], "elements": "O O O O O Si Si Si Si O Si Si O O O O O O O O Si Si O O Si Si O O O O Si O O Si Si O O Si O O Si Si Si Si O Si O O O O O O Si Si O O O Si O O O O O Si O O O O O Si O O Hf O Hf Hf Hf Hf O O O O O O O O O O O Hf O O O O O O O O O O O O O O Hf Hf Hf O O O O O Hf Hf Hf O O O O O Hf Hf Hf Hf Hf Hf O Hf O Hf Hf O O O O O Hf Hf O O Hf O O O O O O Sn Sn Sn Sn O O Sc O O O O O O O Sc Sn Sn O O O", "tags": "01101001111001001110010101100011110000111111101110000111000000000011100122111121112121122122212112121221121221212121121212212222112211112122211211111111111111111111111", "positions_angstrom": [[1.5, 6.109, 8.499], [8.504, 1.209, 12.016], [9.072, 8.572, 14.6], [9.453, 1.032, 5.172], [10.069, 9.114, 11.973], [4.208, 8.184, 6.177], [9.647, 2.476, 5.967], [8.809, 5.152, 16.335], [0.36, 7.762, 11.614], [3.728, 9.358, 10.299], [8.72, 3.895, 8.809], [3.072, 6.487, 8.366], [7.533, 4.379, 7.868], [6.046, 8.384, 14.448], [8.498, 3.562, 5.553], [2.8, 2.696, 7.491], [2.06, 1.313, 9.696], [3.23, 2.233, 11.687], [4.605, 7.718, 12.131], [9.347, 2.106, 7.53], [7.524, 4.675, 6.282], [9.358, 1.789, 10.8], [7.769, 8.031, 7.611], [0.219, 6.675, 12.799], [6.704, 9.218, 7.64], [0.004, 6.502, 8.77], [6.756, 7.117, 20.264], [3.265, 4.152, 5.407], [8.193, 6.123, 5.897], [9.105, 8.671, 5.371], [1.759, 1.618, 11.296], [1.371, 0.531, 12.392], [9.346, 0.651, 9.633], [4.68, 1.606, 12.088], [9.963, 10.041, 5.683], [0.976, 9.902, 5.164], [5.645, 8.907, 6.456], [2.952, 1.328, 8.356], [5.466, 0.748, 10.919], [8.595, 3.518, 16.011], [4.944, 7.449, 13.709], [3.497, 7.904, 10.977], [2.328, 3.203, 15.163], [8.349, 5.036, 19.99], [9.83, 4.986, 8.833], [2.338, 2.895, 5.934], [4.628, 0.552, 13.296], [3.667, 6.727, 9.847], [5.472, 5.878, 13.856], [3.351, 7.867, 7.53], [0.69, 3.065, 5.802], [9.98, 10.101, 7.306], [4.397, 5.188, 6.045], [4.948, 10.249, 9.779], [6.014, 9.231, 9.103], [8.787, 3.809, 13.089], [5.934, 4.643, 5.842], [2.359, 10.478, 5.779], [3.961, 5.355, 7.613], [3.424, 9.337, 5.357], [2.252, 0.192, 7.411], [2.692, 1.472, 5.184], [4.458, 0.77, 8.619], [8.807, 7.499, 6.504], [10.143, 7.243, 7.367], [4.354, 6.725, 5.43], [10.226, 7.234, 10.152], [8.439, 2.997, 10.048], [5.668, 2.873, 12.361], [9.003, 0.622, 8.087], [7.481, 0.161, 7.657], [1.954, 7.937, 11.394], [3.975, 5.027, 23.407], [5.125, 3.276, 23.832], [8.338, 1.679, 19.774], [0.49, 6.738, 18.324], [0.539, 3.301, 18.287], [0.22, 10.3, 18.352], [10.375, 3.285, 23.836], [1.6, 10.257, 20.157], [5.579, 4.042, 16.758], [1.553, 3.234, 20.14], [2.683, 3.283, 23.783], [1.443, 3.067, 13.776], [5.445, 5.027, 22.018], [7.159, 1.695, 18.099], [9.81, 5.108, 17.64], [5.444, 8.528, 22.016], [10.371, 10.284, 23.831], [3.114, 8.197, 16.351], [7.929, 10.283, 23.782], [7.971, 8.532, 21.824], [5.446, 1.53, 22.013], [6.744, 2.923, 20.293], [2.68, 10.28, 23.779], [4.613, 1.487, 18.202], [4.122, 6.647, 19.681], [2.724, 1.535, 21.824], [9.378, 10.39, 19.852], [2.722, 8.534, 21.819], [3.738, 10.003, 16.088], [5.122, 10.279, 23.828], [5.12, 6.777, 23.831], [7.066, 4.986, 18.944], [5.782, 3.21, 18.506], [1.31, 10.285, 22.306], [3.027, 1.496, 19.655], [7.973, 5.031, 21.826], [10.371, 6.781, 23.832], [4.099, 3.477, 19.611], [7.928, 6.786, 23.782], [9.843, 5.444, 15.058], [6.564, 3.279, 22.306], [8.266, 1.272, 16.374], [1.313, 3.286, 22.308], [4.15, 10.309, 19.997], [9.574, 1.333, 14.574], [7.975, 1.534, 21.825], [6.885, 10.29, 20.083], [7.932, 3.283, 23.783], [2.935, 5.088, 19.808], [3.973, 8.528, 23.404], [9.223, 8.532, 23.41], [5.666, 10.244, 18.442], [6.559, 6.779, 22.307], [9.226, 5.031, 23.41], [2.679, 6.784, 23.775], [3.978, 1.529, 23.407], [1.559, 6.844, 20.126], [8.261, 8.466, 19.728], [6.561, 10.28, 22.306], [0.194, 8.534, 22.02], [7.083, 8.488, 18.059], [4.493, 8.632, 18.208], [9.239, 6.397, 19.846], [1.861, 8.696, 18.094], [9.227, 1.534, 23.411], [3.063, 8.596, 19.728], [0.196, 1.538, 22.02], [2.724, 5.029, 21.822], [1.308, 6.783, 22.303], [1.65, 1.471, 18.213], [9.259, 3.647, 19.832], [0.194, 5.033, 22.018], [1.193, 9.09, 14.667], [7.724, 6.339, 16.37], [2.842, 4.728, 15.232], [7.405, 2.47, 13.127], [0.171, 7.321, 14.674], [4.931, 0.754, 15.21], [4.684, 5.226, 15.512], [6.774, 1.749, 14.841], [6.492, 10.414, 16.406], [5.83, 6.852, 18.474], [4.498, 6.67, 16.836], [0.309, 2.442, 11.07], [1.187, 7.038, 16.386], [9.293, 10.188, 16.806], [3.532, 7.514, 14.517], [9.88, 8.371, 18.484], [0.994, 3.138, 16.207], [7.492, 8.421, 15.81], [10.465, 10.218, 13.598], [10.138, 3.414, 14.483], [9.658, 1.788, 18.086], [3.594, 2.254, 15.371], [1.77, 5.008, 18.228]]}, "structure_after_r2SCAN": {"cell_angstrom": [10.5, 10.5, 29.0], "elements": "O O O O O Si Si Si Si O Si Si O O O O O O O O Si Si O O Si Si O O O O Si O O Si Si O O Si O O Si Si Si Si O Si O O O O O O Si Si O O O Si O O O O O Si O O O O O Si O O Hf O Hf Hf Hf Hf O O O O O O O O O O O Hf O O O O O O O O O O O O O O Hf Hf Hf O O O O O Hf Hf Hf O O O O O Hf Hf Hf Hf Hf Hf O Hf O Hf Hf O O O O O Hf Hf O O Hf O O O O O O Sn Sn Sn Sn O O Sc O O O O O O O Sc Sn Sn O O O", "tags": "01101001111001001110010101100011110000111111101110000111000000000011100122111121112121122122212112121221121221212121121212212222112211112122211211111111111111111111111", "positions_angstrom": [[1.5, 6.109, 8.499], [8.424, 1.156, 11.975], [9.044, 8.498, 14.582], [9.453, 1.032, 5.172], [9.973, 9.016, 11.97], [4.208, 8.184, 6.177], [9.647, 2.476, 5.967], [8.735, 5.1, 16.267], [0.303, 7.695, 11.583], [3.707, 9.339, 10.293], [8.72, 3.867, 8.794], [3.072, 6.487, 8.366], [7.533, 4.379, 7.868], [5.995, 8.343, 14.454], [8.498, 3.562, 5.553], [2.8, 2.696, 7.491], [2.034, 1.303, 9.676], [3.178, 2.136, 11.696], [4.534, 7.689, 12.15], [9.347, 2.106, 7.53], [7.524, 4.675, 6.282], [9.318, 1.763, 10.804], [7.769, 8.031, 7.611], [0.219, 6.582, 12.75], [6.704, 9.218, 7.64], [-0.006, 6.459, 8.752], [6.664, 7.09, 20.232], [3.265, 4.152, 5.407], [8.193, 6.123, 5.897], [9.105, 8.671, 5.371], [1.705, 1.55, 11.287], [1.272, 0.429, 12.332], [9.348, 0.632, 9.628], [4.632, 1.534, 12.095], [9.963, 10.041, 5.683], [0.976, 9.902, 5.164], [5.645, 8.907, 6.456], [2.952, 1.328, 8.356], [5.45, 0.709, 10.924], [8.508, 3.467, 15.946], [4.902, 7.399, 13.72], [3.449, 7.888, 10.979], [2.249, 3.144, 15.113], [8.235, 5.008, 19.96], [9.858, 4.924, 8.753], [2.338, 2.895, 5.934], [4.584, 0.46, 13.282], [3.666, 6.722, 9.845], [5.429, 5.829, 13.86], [3.351, 7.867, 7.53], [0.69, 3.065, 5.802], [9.98, 10.101, 7.306], [4.397, 5.188, 6.045], [4.93, 10.226, 9.778], [5.998, 9.216, 9.092], [8.732, 3.725, 13.032], [5.934, 4.643, 5.842], [2.359, 10.478, 5.779], [3.961, 5.355, 7.613], [3.424, 9.337, 5.357], [2.252, 0.192, 7.411], [2.692, 1.472, 5.184], [4.458, 0.77, 8.619], [8.807, 7.499, 6.504], [10.143, 7.243, 7.367], [4.354, 6.725, 5.43], [10.161, 7.159, 10.134], [8.424, 2.981, 10.038], [5.596, 2.822, 12.366], [9.003, 0.622, 8.087], [7.481, 0.161, 7.657], [1.887, 7.922, 11.321], [3.883, 5.008, 23.373], [5.033, 3.256, 23.797], [8.241, 1.664, 19.746], [0.361, 6.698, 18.302], [0.451, 3.265, 18.243], [0.116, 10.271, 18.337], [10.283, 3.266, 23.801], [1.499, 10.233, 20.115], [5.519, 3.98, 16.689], [1.455, 3.208, 20.098], [2.591, 3.264, 23.748], [1.367, 2.983, 13.729], [5.354, 5.008, 21.984], [7.058, 1.669, 18.074], [9.706, 5.057, 17.586], [5.352, 8.509, 21.981], [10.28, 10.265, 23.796], [3.009, 8.148, 16.342], [7.838, 10.264, 23.747], [7.88, 8.513, 21.79], [5.354, 1.511, 21.978], [6.644, 2.911, 20.252], [2.588, 10.261, 23.744], [4.509, 1.452, 18.173], [4.017, 6.629, 19.683], [2.632, 1.516, 21.789], [9.28, 10.374, 19.821], [2.63, 8.515, 21.784], [3.614, 9.945, 16.028], [5.03, 10.26, 23.794], [5.028, 6.758, 23.796], [6.958, 4.964, 18.902], [5.681, 3.18, 18.466], [1.218, 10.266, 22.271], [2.929, 1.473, 19.622], [7.881, 5.012, 21.792], [10.279, 6.762, 23.797], [3.991, 3.469, 19.542], [7.836, 6.766, 23.747], [9.788, 5.363, 14.997], [6.472, 3.26, 22.272], [8.158, 1.238, 16.356], [1.222, 3.266, 22.273], [4.051, 10.277, 19.962], [9.507, 1.257, 14.544], [7.883, 1.515, 21.79], [6.789, 10.253, 20.052], [7.84, 3.264, 23.748], [2.826, 5.071, 19.775], [3.881, 8.509, 23.37], [9.131, 8.513, 23.375], [5.558, 10.206, 18.427], [6.468, 6.76, 22.272], [9.134, 5.012, 23.376], [2.587, 6.765, 23.74], [3.886, 1.51, 23.372], [1.451, 6.82, 20.086], [8.161, 8.448, 19.7], [6.469, 10.261, 22.271], [0.102, 8.515, 21.985], [6.982, 8.448, 18.028], [4.383, 8.592, 18.17], [9.134, 6.364, 19.794], [1.753, 8.677, 18.059], [9.135, 1.515, 23.376], [2.953, 8.569, 19.696], [0.104, 1.519, 21.985], [2.632, 5.01, 21.787], [1.217, 6.764, 22.268], [1.556, 1.436, 18.181], [9.15, 3.624, 19.795], [0.102, 5.014, 21.983], [1.168, 8.988, 14.592], [7.68, 6.311, 16.298], [2.752, 4.675, 15.162], [7.336, 2.404, 13.109], [0.124, 7.226, 14.62], [4.839, 0.693, 15.199], [4.582, 5.184, 15.492], [6.697, 1.685, 14.808], [6.369, 10.386, 16.394], [5.713, 6.823, 18.475], [4.345, 6.563, 16.87], [0.274, 2.404, 11.068], [1.083, 6.997, 16.364], [9.141, 10.13, 16.766], [3.492, 7.417, 14.535], [9.774, 8.35, 18.454], [0.922, 3.076, 16.163], [7.464, 8.388, 15.819], [10.392, 10.123, 13.589], [10.066, 3.33, 14.448], [9.56, 1.752, 18.04], [3.527, 2.209, 15.319], [1.65, 4.98, 18.198]]}, "run_times": ["melt and quench of 2 cells with the learned potential PET-MAD, 64 runs (167 atoms): 2,119 to 5,516 s each on 4 vCPUs (AMD EPYC, Intel Xeon).", "r²SCAN relaxation, 127 runs (167 atoms): 116 to 1,240 s each on 16 vCPUs (AMD EPYC, Intel Xeon).", "HSE06 single point, 4 runs (167 atoms): 439 to 842 s each on 16 vCPUs (AMD EPYC, Intel Xeon)."]}